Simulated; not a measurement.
{"formula": "Zr4IrCu", "space_group": "P4/mmm", "property": "electric field gradients and quadrupole couplings", "method": {"name": "r²SCAN", "program": "dft", "known_error": "These runs use the DFT code's usual PAW data, as the ground state did."}, "notes": ["The gradients are for atoms at rest. Vzz is the tensor's principal value of largest size. A coupling is the size of eQVzz/h, for the isotope's tabulated quadrupole moment Q (Stone, IAEA, INDC(NDS)-0833, 2021). A site's number counts its element's sites in the structure's order.", "Spin–orbit coupling is left out, which can move the gradients at and beside Ir. In our tests it moved some heavy elements' by next to nothing, and Bi's in Bi₂Se₃ by over half.", "The gradients are those of the magnetic state, whose order, uneven filling of the orbitals or slight distortion can give a site a gradient or an asymmetry that the structure's symmetry forbids. Where it makes a site's atoms differ, the largest is given. An NQR line leaves out the hyperfine field of that order, which would split it."], "caution": "Some of these results are doubtful; see the notes after them.", "values": {"sites": {"Zr1": {"Vzz_1e21_V_per_m2": 2.66, "asymmetry": 0.0, "isotope": "91Zr", "quadrupole_coupling_size_MHz": 11.3, "highest_NQR_line_MHz": 3.39}, "Zr2": {"Vzz_1e21_V_per_m2": null}, "Ir": {"Vzz_1e21_V_per_m2": -10.1, "asymmetry": 0.0, "Vzz_axis": "along c", "isotope": "191Ir", "quadrupole_coupling_size_MHz": 199, "highest_NQR_line_MHz": 99.5}, "Cu": {"Vzz_1e21_V_per_m2": -3.73, "asymmetry": 0.0, "isotope": "63Cu", "quadrupole_coupling_size_MHz": 19.8, "highest_NQR_line_MHz": 9.92}}}, "structure": {"cell": {"a": 3.277, "c": 10.879}, "sites": [["Zr", "2g", 0, 0, 0.3434], ["Zr", "2h", 0.5, 0.5, 0.1515], ["Ir", "1a", 0, 0, 0], ["Cu", "1d", 0.5, 0.5, 0.5]], "relaxed_in": "r²SCAN", "starting_structure": "a guess, made by putting other elements into a structure that a learned potential had relaxed, and scaling its cell"}, "ground_state": {"method": "r²SCAN", "program": "dft", "energy_above_hull_meV_per_atom": 68, "magnetic_order": "ferromagnetic", "kind_of_order_is_decided_in_this_method": false}, "notes_on_the_results": {"notes": ["In 10²¹ V/m², Vzz comes out as −0.16 (asymmetry 0.00) at Zr2. That isn't given as a value, since it changes much with the k-points.", "By Löwdin's projections in the DFT code, Ir's d orbitals hold 8.04 electrons, and dxy + dx²−y² − (dxz + dyz)/2 − dz² is +0.10, with z along the axis of Vzz. These counts move charge from anions to cations, so they compare only between sites with like neighbours, and to about 0.03 electron. A positive imbalance makes Vzz more positive, but uneven p orbitals, which aren't counted, often outweigh it.", "The gradient at Ir is less sure than the known error says.", "At Zr1 and Cu, a coarser mesh of k-points may change the gradient by up to a quarter, or by 0.04 × 10²¹ V/m² where it is small.", "The remaining notes are on the crystal's structure and ground state.", "Another structure of this formula, one from Alexandria in space group I422, lies 48 meV per atom below the crystal.", "The magnetic order is undecided, since the lowest states are too close to rank with confidence. DFT often gives a metal weak moments that the real one lacks, so this one's may not be real."]}, "run_times": {"this_property": ["r²SCAN single point with electric field gradients (6 atoms, 3,240 k-points, spin-polarised): 1.9 min on 4 vCPUs (Intel Xeon).", "r²SCAN single point with electric field gradients on a coarser k-mesh as a check (6 atoms, 1,568 k-points, spin-polarised): 66 s on 4 vCPUs (Intel Xeon).", "r²SCAN single point (6 atoms, 726 k-points, spin-polarised): 95 s on 4 vCPUs (Intel Xeon).", "Together these used 18 vCPU-minutes."]}}